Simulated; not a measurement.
{"formula": "Hf6ON", "space_group": "P-31c", "property": "Bader charges", "method": {"name": "r²SCAN, with Bader's analysis of the density", "program": "our DFT code", "known_error": "In our tests on over 100 crystals, our DFT code's and VASP's mean charges of an element differed by 0.01 e in the median, and by about 0.3 e at most, in perchlorates, where our DFT code's match a calculation with all the electrons."}, "notes": ["A Bader charge is not an oxidation state: in a salt it's usually smaller, and in an alloy it also counts how the atoms share the space.", "Our own script averages the atoms' charges, and gives any maximum of the density on a bond between two like atoms of a non-metal or metalloid to those atoms.", "Electrons between the atoms, as in an electride, count as an atom's unless the density has a maximum there.", "The values leave out spin–orbit coupling."], "structure": {"cell": {"a": 5.563, "c": 10.292}, "sites": [["Hf", "12i", 0.007, 0.3304, 0.1233], ["O", "2c", "1/3", "2/3", 0.25], ["N", "2b", 0, 0, 0]], "relaxed_in": "r²SCAN", "starting_structure": "a calculated one from the Alexandria database"}, "values": {"mean_charges_e": {"Hf": 0.59, "O": -1.52, "N": -2.0}, "mean_basin_volumes_Å3": {"Hf": 19.4, "O": 10.1, "N": 11.2}}, "ground_state": {"method": "r²SCAN", "program": "our DFT code", "energy_above_hull_meV_per_atom": 4, "magnetic_order": "none"}, "run_times": {"this_property": ["Our DFT code, r²SCAN single point with Bader charges (16 atoms, 405 k-points): 34 s on 16 vCPUs (AMD EPYC)."]}}